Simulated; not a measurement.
{"material": "amorphous SiO₂/largely crystalline HfO₂ with an oxide layer of 75% Ba and 25% Ag", "family": "dipole layers between amorphous silica and largely crystalline hafnia", "design": {"dopant": "Ba", "codopant": "Ag", "share": 25}, "added_cations_1e14_per_cm2": {"Ag": 1.81, "Ba": 5.44}, "method": "Learned potentials made this structure. NEP89 quenched the two films, and PET-MAD relaxed them, and then, with every mass set to 25 u, melted the middle of the stack at 5000 K, held it at 3200 K for 4.5 ps, cooled it to 1400 K in 9 ps and then to 100 K, and relaxed it. r²SCAN at 500 eV (PAW, Γ point, dipole correction) then relaxed it for up to 12 steps, towards 0.12 eV/Å. Atoms tagged 0 stayed where the potentials put them, and those tagged 2 moved as one body. The undoped stacks' and crystalline oxides' values were calculated beforehand in the DFT code, with the same PAW files. A threshold shift is the vacuum step of a blank, which is the same stack with a layer of HfO₂, less this stack's.", "check_against_measurements": "This method missed its check: for six elements, differences between mean shifts were 0.32 V off, where 0.25 was allowed and predicting no change gives 0.44. That supports a large change's direction, and not its size. The other quantities are unchecked. No measured shift was compared for Ag. No measured shift was compared for Ba.", "limits": "There is no silicon channel, gate metal or fixed charge, and the layer was put at the interface by hand. The potentials have no explicit long-range electrostatics. PET-MAD's energies favour large dipoles more than r²SCAN's do, so it probably exaggerates differences between layers. The slab's free faces can set its gap. The melt's height is fixed by an assumed volume for each oxide, which the added thickness mostly repeats.", "note": "This is one small glass. Its step scatters from glass to glass by 0.6 to 1.2 V, depending on the layer, so only the mean of many is a prediction. A state's shares are as the DFT code divides it among the atoms, and another division would give other shares.", "zero_of_the_shifts": "The blank only adds HfO₂ to HfO₂, which should shift nothing, yet its vacuum step lies 0.26 ± 0.05 V from that of the stack with no layer, for an unknown cause. So the zero of these shifts is unsure by about that much, and those from the blank were mostly more negative than the measured ones.", "threshold_shift_of_all_cells_V": {"mean": -1.365, "standard_error": 0.095, "cells": 126, "mean_from_the_stack_with_no_layer": -1.102}, "r2SCAN": {"vacuum_step_hafnia_less_silica_eV": 0.107, "slab_gap_eV": 2.801, "highest_filled_state_shares": {"O": 0.94, "Si": 0.0, "Hf": 0.03, "Ba": 0.02, "Ag": 0.01}, "lowest_empty_state_shares": {"O": 0.42, "Si": 0.05, "Hf": 0.01, "Ba": 0.09, "Ag": 0.44}, "threshold_shift_V": -1.797, "largest_force_left_eV_per_angstrom": 0.11, "dopants": {"Ag": {"effective_coordination_number": 2.6, "oxygen_bond_angstrom": 2.242, "share_of_its_oxygens_on_Si": 0.8, "share_of_its_oxygens_on_Hf": 0.4}, "Ba": {"effective_coordination_number": 4.9, "oxygen_bond_angstrom": 2.659, "share_of_its_oxygens_on_Si": 0.29, "share_of_its_oxygens_on_Hf": 0.75}}, "Si_O_Si_bridges": 45, "oxygens_on_one_Si": 6, "O_O_bonds": 0}, "structure_from_the_learned_potentials": {"cell_angstrom": [10.5, 10.5, 29.0], "elements": "O O O O O O O O O Si O O Si Si O Si Si Si O O O O O O O Si O O O O O Si O O O O O O O O O O Si Si Si O Si O O O Si O O O Si Si O O Si Si Si O Si O Si Si O O Si O Si Si O Hf O O O O O O O Hf Hf O O O Hf Hf O Hf O O O Hf Hf O Hf O O O Hf O O O O O O Hf O O O O Hf O O Hf O Hf Hf O O O O Hf O Hf O O O O O Hf O Hf Hf O Hf Hf O Hf O Hf O O Ba O O O Ba Ba Ag Ba Ba O Ba O O Ag O", "tags": "100100010010101110101101110110001101111000110010000000101110111110110000222121121221112121122211111112121211212221111122122112111222221221222122111111111111111", "positions_angstrom": [[3.198, 2.517, 14.559], [7.977, 2.748, 6.649], [0.426, 9.484, 7.231], [5.16, 7.219, 12.746], [2.584, 2.646, 5.521], [4.185, 0.449, 5.982], [9.515, 9.741, 5.044], [1.692, 5.62, 9.718], [2.039, 4.202, 7.548], [7.746, 1.691, 7.844], [2.308, 2.626, 9.903], [6.371, 1.012, 7.387], [2.701, 1.188, 9.204], [0.568, 9.525, 5.605], [5.492, 4.502, 12.858], [5.312, 5.051, 9.404], [2.144, 5.713, 11.278], [9.56, 9.828, 8.019], [6.711, 10.328, 9.692], [1.297, 8.131, 5.107], [8.502, 6.185, 9.936], [4.197, 0.674, 9.426], [8.597, 4.931, 5.407], [7.391, 8.378, 11.044], [7.762, 2.234, 9.405], [1.182, 1.912, 10.869], [0.085, 3.268, 6.019], [7.564, 6.129, 12.386], [5.521, 6.34, 10.384], [8.351, 9.051, 7.263], [9.152, 0.88, 7.849], [5.559, 10.349, 6.64], [4.242, 2.179, 12.248], [10.173, 2.245, 10.528], [2.138, 6.81, 7.283], [1.627, 0.398, 10.239], [9.361, 9.446, 9.584], [8.162, 3.13, 11.972], [3.121, 4.543, 11.815], [9.245, 4.48, 7.991], [2.243, 1.184, 7.674], [7.773, 6.522, 7.358], [8.368, 7.083, 11.328], [4.651, 7.423, 11.209], [9.147, 3.828, 6.483], [1.614, 5.299, 5.224], [4.511, 3.71, 11.815], [8.038, 7.598, 5.022], [1.598, 0.23, 5.272], [6.657, 4.666, 8.618], [1.607, 3.85, 6.029], [4.051, 5.562, 8.541], [10.165, 6.702, 6.387], [6.602, 9.758, 5.501], [8.544, 2.085, 10.855], [1.216, 6.734, 5.948], [0.936, 5.841, 12.283], [3.041, 7.113, 11.296], [5.2, 9.896, 9.388], [2.69, 1.112, 6.104], [6.184, 5.981, 13.196], [2.953, 0.061, 13.467], [8.002, 9.763, 10.485], [4.656, 8.872, 10.517], [3.025, 1.626, 13.22], [8.066, 5.465, 8.539], [5.044, 3.739, 10.301], [8.43, 0.506, 11.442], [8.619, 6.443, 5.986], [5.19, 9.317, 7.872], [2.451, 5.576, 8.296], [8.099, 9.102, 5.652], [5.535, 3.89, 22.161], [4.065, 7.39, 23.548], [2.77, 2.143, 23.923], [4.585, 5.016, 17.016], [5.212, 9.14, 23.974], [6.847, 5.607, 20.323], [1.592, 5.635, 20.365], [8.065, 3.891, 21.971], [9.36, 3.518, 17.894], [6.652, 5.64, 22.452], [1.401, 2.143, 22.448], [9.413, 2.142, 20.01], [9.273, 5.648, 19.591], [1.654, 7.502, 18.225], [1.402, 9.142, 22.446], [0.432, 9.158, 18.298], [10.463, 2.14, 23.975], [2.861, 0.557, 19.916], [5.429, 9.141, 16.407], [2.77, 9.145, 23.921], [2.768, 5.646, 23.922], [4.065, 0.39, 23.551], [8.289, 3.873, 19.697], [1.546, 2.175, 20.279], [2.75, 3.949, 19.942], [6.617, 3.803, 18.361], [4.069, 2.361, 19.852], [4.475, 0.021, 18.881], [5.798, 9.061, 18.295], [2.815, 7.392, 21.964], [1.982, 9.147, 20.276], [5.21, 5.639, 23.974], [1.69, 0.416, 18.353], [8.019, 5.643, 23.928], [6.877, 2.044, 20.305], [5.614, 1.898, 18.657], [0.285, 3.892, 22.162], [6.939, 9.132, 20.209], [0.286, 7.392, 22.161], [10.463, 9.142, 23.974], [9.316, 7.391, 23.554], [1.224, 2.251, 16.426], [9.63, 0.439, 18.061], [5.609, 5.702, 18.662], [9.313, 7.941, 17.886], [2.828, 3.501, 16.396], [4.064, 3.889, 23.552], [8.065, 0.392, 21.969], [9.565, 9.18, 20.038], [8.021, 2.143, 23.929], [8.066, 7.39, 21.97], [0.287, 2.142, 18.283], [4.075, 5.45, 19.897], [6.652, 2.142, 22.454], [4.4, 7.616, 18.68], [1.85, 3.858, 18.194], [6.891, 7.238, 18.223], [2.815, 0.392, 21.965], [5.537, 0.392, 22.162], [9.318, 0.39, 23.552], [0.286, 0.392, 22.158], [1.4, 5.643, 22.448], [2.768, 7.232, 19.82], [5.212, 2.14, 23.978], [6.653, 9.141, 22.451], [8.376, 0.377, 19.806], [5.539, 7.39, 22.16], [9.315, 3.891, 23.555], [8.021, 9.144, 23.927], [8.365, 7.438, 19.72], [2.812, 3.892, 21.967], [10.462, 5.642, 23.976], [1.191, 8.94, 12.147], [4.535, 2.288, 16.971], [6.988, 0.398, 18.173], [1.564, 2.022, 12.44], [3.989, 7.044, 15.675], [6.416, 3.645, 15.613], [9.699, 4.587, 12.114], [2.977, 0.077, 16.105], [8.627, 9.551, 15.97], [0.585, 9.281, 16.294], [0.047, 5.719, 17.23], [9.637, 7.751, 11.972], [2.15, 5.169, 15.612], [1.218, 4.169, 13.89], [6.325, 6.02, 14.772]]}, "structure_after_r2SCAN": {"cell_angstrom": [10.5, 10.5, 29.0], "elements": "O O O O O O O O O Si O O Si Si O Si Si Si O O O O O O O Si O O O O O Si O O O O O O O O O O Si Si Si O Si O O O Si O O O Si Si O O Si Si Si O Si O Si Si O O Si O Si Si O Hf O O O O O O O Hf Hf O O O Hf Hf O Hf O O O Hf Hf O Hf O O O Hf O O O O O O Hf O O O O Hf O O Hf O Hf Hf O O O O Hf O Hf O O O O O Hf O Hf Hf O Hf Hf O Hf O Hf O O Ba O O O Ba Ba Ag Ba Ba O Ba O O Ag O", "tags": "100100010010101110101101110110001101111000110010000000101110111110110000222121121221112121122211111112121211212221111122122112111222221221222122111111111111111", "positions_angstrom": [[3.146, 2.368, 14.583], [7.977, 2.748, 6.649], [0.426, 9.484, 7.231], [5.17, 7.134, 12.786], [2.584, 2.646, 5.521], [4.185, 0.449, 5.982], [9.515, 9.741, 5.044], [1.684, 5.625, 9.713], [2.039, 4.202, 7.548], [7.746, 1.691, 7.844], [2.304, 2.584, 9.909], [6.371, 1.012, 7.387], [2.694, 1.152, 9.21], [0.568, 9.525, 5.605], [5.475, 4.413, 12.777], [5.303, 5.018, 9.409], [2.137, 5.679, 11.28], [9.56, 9.828, 8.019], [6.71, 10.287, 9.681], [1.297, 8.131, 5.107], [8.472, 6.177, 9.942], [4.18, 0.618, 9.438], [8.597, 4.931, 5.407], [7.392, 8.369, 11.083], [7.745, 2.235, 9.39], [1.165, 1.867, 10.858], [0.085, 3.268, 6.019], [7.551, 6.092, 12.428], [5.516, 6.284, 10.41], [8.351, 9.051, 7.263], [9.152, 0.88, 7.849], [5.559, 10.349, 6.64], [4.176, 2.109, 12.233], [10.171, 2.213, 10.471], [2.138, 6.81, 7.283], [1.596, 0.358, 10.201], [9.357, 9.416, 9.573], [8.181, 3.132, 11.93], [3.083, 4.481, 11.789], [9.245, 4.48, 7.991], [2.243, 1.184, 7.674], [7.773, 6.522, 7.358], [8.338, 7.047, 11.359], [4.664, 7.364, 11.255], [9.147, 3.828, 6.483], [1.614, 5.299, 5.224], [4.464, 3.63, 11.777], [8.038, 7.598, 5.022], [1.598, 0.23, 5.272], [6.657, 4.666, 8.618], [1.607, 3.85, 6.029], [4.051, 5.562, 8.541], [10.165, 6.702, 6.387], [6.602, 9.758, 5.501], [8.552, 2.079, 10.821], [1.216, 6.734, 5.948], [0.936, 5.826, 12.288], [3.053, 7.064, 11.323], [5.196, 9.85, 9.406], [2.69, 1.112, 6.104], [6.162, 5.853, 13.23], [2.897, -0.048, 13.404], [8.002, 9.734, 10.483], [4.679, 8.808, 10.529], [2.978, 1.528, 13.225], [8.066, 5.465, 8.539], [4.994, 3.676, 10.251], [8.422, 0.508, 11.393], [8.619, 6.443, 5.986], [5.19, 9.317, 7.872], [2.451, 5.576, 8.296], [8.099, 9.102, 5.652], [5.377, 3.451, 22.254], [3.907, 6.952, 23.641], [2.612, 1.705, 24.016], [4.453, 4.629, 17.063], [5.054, 8.701, 24.067], [6.682, 5.171, 20.408], [1.43, 5.201, 20.456], [7.907, 3.453, 22.064], [9.208, 3.073, 17.956], [6.494, 5.201, 22.545], [1.243, 1.704, 22.541], [9.272, 1.726, 20.092], [9.108, 5.216, 19.684], [1.498, 7.055, 18.319], [1.244, 8.703, 22.539], [0.319, 8.737, 18.411], [10.305, 1.701, 24.068], [2.711, 0.132, 20.009], [5.295, 8.757, 16.515], [2.613, 8.706, 24.014], [2.611, 5.207, 24.015], [3.907, -0.049, 23.644], [8.132, 3.438, 19.776], [1.39, 1.743, 20.357], [2.575, 3.515, 20.044], [6.461, 3.385, 18.432], [3.903, 1.942, 19.894], [4.342, -0.396, 19.002], [5.638, 8.639, 18.415], [2.657, 6.953, 22.057], [1.823, 8.715, 20.346], [5.052, 5.201, 24.067], [1.56, -0.007, 18.429], [7.862, 5.204, 24.02], [6.723, 1.616, 20.378], [5.463, 1.464, 18.737], [0.127, 3.454, 22.255], [6.781, 8.694, 20.293], [0.128, 6.954, 22.254], [10.306, 8.703, 24.067], [9.158, 6.953, 23.647], [1.158, 1.825, 16.507], [9.494, 0.01, 18.163], [5.461, 5.286, 18.773], [9.167, 7.536, 18.002], [2.71, 3.157, 16.516], [3.906, 3.45, 23.645], [7.907, -0.047, 22.062], [9.421, 8.76, 20.146], [7.864, 1.705, 24.022], [7.909, 6.952, 22.062], [0.153, 1.712, 18.367], [3.902, 5.005, 19.955], [6.495, 1.703, 22.547], [4.247, 7.178, 18.768], [1.686, 3.46, 18.28], [6.74, 6.815, 18.306], [2.657, -0.047, 22.058], [5.379, -0.047, 22.254], [9.16, -0.048, 23.645], [0.128, -0.047, 22.25], [1.242, 5.204, 22.541], [2.604, 6.787, 19.916], [5.054, 1.702, 24.071], [6.495, 8.702, 22.544], [8.236, -0.046, 19.906], [5.381, 6.952, 22.253], [9.157, 3.452, 23.648], [7.863, 8.705, 24.019], [8.214, 7.018, 19.82], [2.655, 3.453, 22.06], [10.304, 5.203, 24.069], [1.198, 8.896, 12.085], [4.404, 1.895, 17.031], [6.855, -0.042, 18.261], [1.519, 1.95, 12.43], [3.849, 6.702, 15.828], [6.245, 3.354, 15.732], [9.709, 4.576, 12.119], [2.775, -0.249, 16.13], [8.411, 9.119, 16.175], [0.468, 8.873, 16.408], [-0.13, 5.315, 17.324], [9.628, 7.693, 11.969], [1.991, 4.829, 15.747], [1.146, 4.074, 13.925], [6.268, 5.778, 14.806]]}, "run_times": ["melt and quench of 2 cells with the learned potential PET-MAD, 64 runs (159 atoms): 2,078 to 5,082 s each on 4 vCPUs (AMD EPYC, Intel Xeon).", "r²SCAN relaxation, 126 runs (159 atoms): 127 to 819 s each on 16 vCPUs (AMD EPYC, Intel Xeon).", "HSE06 single point, 4 runs (159 atoms): 568 to 1,014 s each on 16 vCPUs (AMD EPYC, Intel Xeon)."]}